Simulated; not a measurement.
{"formula": "Cu5Mn2O2(PO4)4", "space_group": "C2", "property": "Bader charges", "method": {"name": "r²SCAN+U (U = 3 eV on Cu and 1.7 eV on Mn), with Bader's analysis of the density", "program": "our DFT code", "known_error": "In our tests on over 100 crystals, our DFT code's and VASP's mean charges of an element differed by 0.01 e in the median, and by about 0.3 e at most, in perchlorates, where our DFT code's match a calculation with all the electrons."}, "notes": ["Sites are numbered by element in the order of the structure's list, and are given only where an element's atoms differ by 0.05 e or more.", "A Bader charge is not an oxidation state: in a salt it's usually smaller, and in an alloy it also counts how the atoms share the space.", "Our own script averages the atoms' charges, and gives any maximum of the density on a bond between two like atoms of a non-metal or metalloid to those atoms.", "The remaining notes are on the crystal's structure and ground state.", "In our tests on ten oxides and oxychlorides of divalent Cu, the gap in r²SCAN with a U missed measured ones by 0.4 eV on average, and was from 1.0 too narrow to 0.4 too wide.", "r²SCAN+U can choose the wrong magnetic order, or give one to a crystal that really has none.", "Where Cu is beyond divalent, the gap and the moments can be false: r²SCAN with a U gave both to LaCuO₃, whose films are paramagnetic metals (Wang et al., arXiv:2504.07369, 2025)."], "caution": "The crystal's structure or ground state is in some doubt; see the notes after the results.", "values": {"mean_charges_e": {"Cu": 1.3, "Mn": 1.92, "P": 3.89, "O": -1.44}, "charges_of_unlike_sites_e": {"Cu1": 1.37, "Cu2": 1.29, "Cu3": 1.29, "O1": -1.47, "O2": -1.13, "O3": -1.5, "O4": -1.46, "O5": -1.47, "O6": -1.5, "O7": -1.5, "O8": -1.44, "O9": -1.49}, "mean_basin_volumes_Å3": {"Cu": 10.7, "Mn": 7.8, "P": 2.8, "O": 13.7}}, "structure": {"cell": {"a": 12.81, "b": 6.713, "c": 8.181, "beta": 111.75}, "sites": [["Cu", "2a", 0, 0, 0], ["Cu", "4c", 0.1227, 0.6798, 0.7601], ["Cu", "4c", 0.1253, 0.1632, 0.7619], ["Mn", "4c", 0.104, 0.425, 0.4591], ["P", "4c", 0.1284, 0.9293, 0.4163], ["P", "4c", 0.1599, 0.4202, 0.0886], ["O", "4c", 0.0277, 0.9392, 0.2374], ["O", "4c", 0.0601, 0.4227, 0.6599], ["O", "4c", 0.1141, 0.7423, 0.5149], ["O", "4c", 0.1166, 0.2223, 0.9876], ["O", "4c", 0.117, 0.609, 0.9828], ["O", "4c", 0.1199, 0.1118, 0.5248], ["O", "4c", 0.1289, 0.4169, 0.2497], ["O", "4c", 0.2092, 0.9179, 0.8555], ["O", "4c", 0.2374, 0.9287, 0.3812]], "relaxed_in": "r²SCAN+U (U = 3 eV on Cu and 1.7 eV on Mn)", "starting_structure": "a guess, made by putting other elements into another crystal's structure, and relaxing or resizing it with learned potentials"}, "ground_state": {"method": "r²SCAN+U", "program": "our DFT code", "energy_above_hull_meV_per_atom": 2, "magnetic_order": "antiferromagnetic"}, "notes_on_the_results": {"notes": ["The remaining notes are on the crystal's structure and ground state.", "The crystal's relaxation began in space group C2/m with 29 atoms in the primitive cell, and didn't keep that symmetry.", "In rougher runs, whose k-points may differ, another magnetic order has nearly the lowest one's energy, and a gap in r²SCAN+U that is about 0.4 eV narrower."]}, "run_times": {"this_property": ["Our DFT code, r²SCAN+U single point with Bader charges (58 atoms, 75 k-points, spin-polarised): 12 min on 16 vCPUs (AMD EPYC)."]}}